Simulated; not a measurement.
{"formula": "CsPtNpO6", "space_group": "Imma", "property": "relaxed structure and formation energy", "method": {"name": "r²SCAN", "program": "dft", "known_error": "On compounds of Pa to Cm in our tests, with or without rVV10, it missed over 50 measured formation enthalpies by 0.07 to 0.08 eV per atom and 147 volumes by 2.2% on average."}, "notes": ["A learned potential took the relaxation's first steps, and DFT finished it. No distortion of lower symmetry was looked for, except any that an order of spins or orbitals brings, so the crystal may be unstable against one.", "The values with spin–orbit coupling rest on a further run, with no atom moved and the spins started along c. All the others leave it out. With Pa to Cm we haven't tested the coupling's effect on the formation energy against measurement, and it can differ much between functionals and between programs.", "The hull is built from a list of measured and predicted phases of these elements, in the same method. Most of those were relaxed by a learned potential and then loosely by DFT, which in a few left the potential's cell as it was.", "In our tests the cohesive energies of 22 transition metals missed by 0.4 eV per atom on average, and a compound carries its elements' errors in proportion.", "In our tests the cohesive energies of Th to Cm missed by up to 1 eV per atom.", "The states at the Fermi level are averaged over about 0.1 eV.", "A label such as O1 counts that element's sites, in the structure's order.", "The formation energy is relative to bcc Cs, fcc Pt, α-Np and O₂ molecules.", "Our list of phases has no other structure of this formula, so none was compared.", "A partly filled 5f shell has several states in r²SCAN, and a calculation can end in one that is up to 0.1 eV per atom above the lowest, with another gap and another ranking of the magnetic orders.", "The moments on neptunium are the spins alone, without the orbital moment, which opposes the spin and is usually as large or larger. The real moments on neptunium, and their order, may be quite different, or they may vanish.", "Neptunium has no stable isotope, so this crystal is radioactive.", "r²SCAN puts the filled 5f levels of neptunium too high and the empty ones too low, which can close a gap, and then makes its magnetic order unreliable.", "Without a U, r²SCAN can turn an insulating oxide or halide with moments into a metal.", "r²SCAN can give a metal moments that are too large, or that the real one lacks, and can choose the wrong order."], "caution": "Some of these results are doubtful; see the notes after them.", "structure": {"cell": {"a": 7.174, "b": 7.798, "c": 10.568}, "sites": [["Cs", "4e", 0, 0.25, 0.6199], ["Pt", "4c", 0.25, 0.25, 0.25], ["Np", "4a", 0, 0, 0], ["O", "4e", 0, 0.25, 0.3203], ["O", "4e", 0, 0.25, 0.9255], ["O", "16j", 0.1972, 0.0673, 0.1249]], "relaxed_in": "r²SCAN", "before_relaxation": {"source": "a calculated one from the Alexandria database", "space_group": "Imma", "cell": {"a": 7.317, "b": 7.864, "c": 10.647}, "sites": [["Cs", "4e", 0, 0.25, 0.6181], ["Pt", "4c", 0.25, 0.25, 0.25], ["Np", "4a", 0, 0, 0], ["O", "4e", 0, 0.25, 0.3249], ["O", "4e", 0, 0.25, 0.9265], ["O", "16j", 0.1933, 0.0669, 0.1245]]}}, "values": {"formation_energy_eV_per_atom": -1.911, "energy_above_hull_meV_per_atom": 57, "cohesive_energy_eV_per_atom": 5.0, "band_gap_eV": 0.0, "states_at_fermi_level_per_eV_per_atom": 0.63, "unenhanced_sommerfeld_coefficient_mJ_per_K2_per_mol_of_atoms": 1.48, "density_g_per_cm3": 7.43, "volume_Å3_per_atom": 16.42, "magnetic_order": "ferrimagnetic", "kind_of_order_is_decided_in_this_method": true, "net_moment_μB_per_formula_unit": 0.05, "formation_energy_with_spin_orbit_eV_per_atom": -1.968, "band_gap_with_spin_orbit_eV": 0.0, "states_at_fermi_level_with_spin_orbit_per_eV_per_atom": 0.6, "dimensions_of_bonding": 3, "is_polar": false, "nearest_neighbours_Å": {"Pt–O": 1.94, "Np–O": 2.0, "Cs–O": 3.17}, "neighbours": {"Cs": "12 O at 3.17 to 3.67 Å [6 more O at 3.92 to 3.95 Å]", "Pt": "6 O (2 at 1.94 and 4 at 1.98 Å) [PtO₆ octahedron, angles 85 to 95°]", "Np": "6 O (4 at 2.00 and 2 at 2.10 Å) [NpO₆ octahedron]", "O1": "2 Pt at 1.94 Å (135° apart) and 1 Cs at 3.17 Å", "O2": "2 Np at 2.10 Å (136° apart) and 3 Cs (1 at 3.23 and 2 at 3.62 Å)", "O3": "1 Pt at 1.98 Å, 1 Np at 2.00 Å and 2 Cs at 3.29 and 3.67 Å"}, "shortest_distances_of_other_pairs_Å": {"Pt–Pt": 3.59, "Pt–Np": 3.74, "Np–Np": 3.9}, "lowest_mixture_of_other_formulas": [{"formula": "CsNpO4", "space_group": "P2_1/c", "share_of_atoms": 0.667, "formation_energy_eV_per_atom": -2.639, "structure_is_by_analogy": true}, {"formula": "PtO2", "space_group": "Pnnm", "share_of_atoms": 0.333, "formation_energy_eV_per_atom": -0.625, "structure_is_from": "the Materials Project"}], "energy_above_that_mixture_meV_per_atom": 57}, "notes_on_the_results": {"notes": ["Through its 6 O, Pt shares corners with 2 Pt (Pt–O–Pt 135°) and 4 Np. Through its 6 O, Np shares corners with 4 Pt and 2 Np (Np–O–Np 136°). That count leaves out Cs.", "In its magnetic order, a distortion shifts atoms by up to 0.02 Å, which is averaged out in the structure that is given."]}, "run_times": {"relaxation_and_ground_state": ["The learned potential PET-OMat, first guess at the structure, which DFT may not use (18 atoms): 7 s on 4 vCPUs (Intel Xeon).", "r²SCAN single point, 5 runs (18 atoms): from 28 s (4×4×4 k-mesh, light settings) to 78 s (4×4×4 k-mesh, spin-polarised, light settings) on 4 vCPUs (Intel Xeon), summing to 4.6 min.", "r²SCAN single point, 24 runs (spin-polarised): from 10 s (18 atoms, 4×4×4 k-mesh, light settings) to 11 min (72 atoms, 16 k-points, light settings) on 16 vCPUs, summing to 50 min.", "r²SCAN relaxation, 5 runs (spin-polarised): from 87 s (18 atoms, 5×5×5 k-mesh, 5 steps) to 15 min (36 atoms, 75 k-points, 6 steps) on 16 vCPUs (Intel Xeon), summing to 43 min.", "r²SCAN single point with band energies, 3 runs (36 atoms, 192 k-points, spin-polarised): from 2.5 min (bands at 45 k-points) to 8.4 min (bands at 49 k-points) on 16 vCPUs, summing to 19 min.", "r²SCAN single point with density of states (36 atoms, 32 k-points, 256-point k-mesh for the density of states, spin-polarised): 3.5 min on 16 vCPUs (Intel Xeon).", "r²SCAN+SOC single point with density of states (36 atoms, 32 k-points, 256-point k-mesh for the density of states): 35 min on 16 vCPUs (Intel Xeon).", "Together these used 40 vCPU-hours."]}}